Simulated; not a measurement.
{"formula": "Y3Ga5O12", "space_group": "Ia-3d", "property": "sound speeds, the Debye temperature, and rough estimates of the thermal conductivity", "method": {"name": "Christoffel's equation for sound, starting from the crystal as relaxed in MS2", "program": "VASP 6.6.1", "run_in": "MS2", "by_quantity": ["Debye temperature, longitudinal speed of sound, transverse speed of sound: MS2, from the elastic constants"], "in_general": "The elastic constants, from strained cells in the ground state's own method, give the speeds and the Debye temperature. Cahill's model gives the conductivity of a glass, and Slack's formula a rough one for the crystal, with no scattering calculated and the anharmonicity guessed from Poisson's ratio. In our test on 51 measured crystals, with r²SCAN's elastic constants, Slack's was typically off by a factor of 2.6, either way. The ground state's own program gives the stresses. Our own scripts fit the elastic constants to them, and apply the published formulas."}, "values": {"longitudinal_sound_speed_of_a_polycrystal_in_km/s": 7.02, "shear_sound_speed_of_a_polycrystal_in_km/s": 3.84, "Debye_mean_of_the_sound_speeds_in_km/s": 4.28, "highest_sound_speed_in_any_direction_in_km/s": 7.09, "lowest_sound_speed_in_any_direction_in_km/s": 3.7, "acoustic_impedance_of_a_polycrystal_in_MRayl": 40.5, "Debye_temperature_from_the_elastic_constants_in_K": 562, "least_lattice_thermal_conductivity_at_300_K_by_Cahill's_model_in_W/(m_K)": 1.28, "lattice_thermal_conductivity_at_300_K_by_Slack's_formula_in_W/(m_K)": 3.2}, "structure": {"cell": {"a": 12.296}, "sites": [["Y", "24c", 0.125, 0, 0.25], ["Ga", "16a", 0, 0, 0], ["Ga", "24d", 0.375, 0, 0.25], ["O", "96h", 0.0271, 0.0557, 0.65]], "relaxed_in": "MS2", "starting_structure": "a measured one from the Crystallography Open Database"}, "notes_on_the_results": {"notes": ["Sound, from the elastic constants by VASP's MS2: in a polycrystal 7.02 km/s lengthwise and 3.84 in shear, from a bulk modulus of 171 GPa, a shear modulus of 84.9 GPa and a density of 5.77 g/cm³. Its acoustic impedance is 40.5 MRayl.", "The three waves' speeds in km/s are 6.92, 3.93 and 3.93 along a. Over all directions they range from 3.70 to 7.09.", "Debye temperature: 562 K, from a mean speed of 4.28 km/s, which is over the single crystal's directions and weights the slowest waves most.", "Cahill's model gives 1.28 W/(m K) at 300 K for the conductivity that its lattice would have as a glass, which is roughly the least that it could have.", "Slack's formula gives 3.2 W/(m K) at 300 K, for 80 atoms in the primitive cell and a Grüneisen parameter of 1.70, which is only guessed from Poisson's ratio, 0.29. No scattering of phonons was calculated."]}, "run_times": {"this_calculation": ["The learned potential PET-OMat, finite-difference Hessian to precondition DFT's relaxation, 2 runs (80 atoms): 30 to 31 s each on 4 vCPUs (Intel Xeon).", "VASP, MS2 relaxation in a fixed cell for the elastic constants, 2 runs (80 atoms, 3×3×3 k-mesh): 48 min (3 steps) and 1.7 h (4 steps) on 32 vCPUs.", "Together these used 79 vCPU-hours."]}}